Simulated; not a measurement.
{"formula": "InAsS4", "space_group": "I-4", "property": "lattice thermal conductivity", "of": {"temperature_K": 300}, "method": {"name": "the phonons' Boltzmann equation with three-phonon, four-phonon and isotope scattering, and wave-like tunnelling between branches, on forces from r²SCAN+rVV10", "program": "The DFT code, phono3py 4.13 and FourPhonon 1.3, with our own scripts for the force constants", "known_error": "In our test of r²SCAN near 300 K on 44 crystals that are bonded in three dimensions, it lay typically 13% above single crystals' measured values and 50% above polycrystals', and one in ten was off by a factor of 2."}, "notes": ["The crystal is taken as perfectly ordered, and any mixing of its elements on one kind of site, as in a solid solution, would usually lower the conductivity, and greatly if their masses differ widely.", "The conductivity is a mean over directions, for the perfect lattice as it is at 0 K, whether or not that survives to this temperature.", "The force constants were fitted to the forces in 244 randomly displaced supercells, with Born charges found by perturbation theory with r²SCAN.", "The strongest bonds set the cubic forces' share, which says little of a loosely held atom.", "The carriers' medians are weighted by the heat that each mode carries, and that of the free path needn't be the product of the other two. These medians follow whichever modes still carry the heat, so more scattering can raise them.", "Branches are counted from the lowest at each wavevector.", "The phonons' mesh has 2,366 wavevectors, and a listed mode's share of the heat is that of all its equivalent wavevectors together. The modes nearest Γ also stand for the longer waves that the mesh misses, so their shares, and those of the lowest frequencies, depend on the mesh.", "Tunnelling between branches is in the conductivity, and is left out of the shares of the heat and of the medians.", "The grains' walls are taken to scatter every phonon. The values by axis within one grain have the bulk crystal's tunnelling.", "Wavevectors q are in the reciprocal axes of the conventional cell.", "The remaining notes are on the crystal's structure and ground state.", "The gap in r²SCAN+rVV10 is typically 20 to 30% too narrow, by our tests."], "structure": {"cell": {"a": 5.703, "c": 9.33}, "sites": [["In", "2a", 0, 0, 0], ["As", "2c", 0, 0.5, 0.25], ["S", "8g", 0.2063, 0.2518, 0.3744]], "relaxed_in": "r²SCAN+rVV10", "starting_structure": "a calculated one from the Alexandria database"}, "values": {"conductivity_W_per_m_K": 2.6, "conductivity_by_axis_W_per_m_K": {"a": 2.2, "b": 2.2, "c": 3.4}, "isotopically_pure_conductivity_W_per_m_K": 2.6, "conductivity_in_100_nm_grains_W_per_m_K": 1.8, "conductivity_by_axis_within_one_100_nm_grain_W_per_m_K": {"a": 1.5, "b": 1.5, "c": 2.3}, "frequency_below_which_heat_is_carried_in_100_nm_grains_cm-1": {"50%": 41, "90%": 73}, "percent_of_heat_by_the_lowest_three_branches_in_100_nm_grains": 91, "lattice_thermal_diffusivity_mm2_per_s": 1.8, "isochoric_heat_capacity_MJ_per_m3_K": 1.46, "heat_carriers": {"median_free_path_nm": 33, "median_speed_km_per_s": 1.9, "median_lifetime_ps": 15, "percent_of_heat_capacity_that_carries_half_the_heat": 1.4}, "frequency_below_which_heat_is_carried_cm-1": {"50%": 37, "90%": 64}, "percent_of_heat_by_frequency_cm-1": {"0 to 20": 25, "20 to 40": 34, "40 to 60": 30, "60 to 80": 6, "80 to 100": 1, "100 to 120": 1, "over 120": 5}, "percent_of_heat_by_branch": {"1": 39, "2": 26, "3": 29, "4": 1, "5": 0, "6": 1, "7 to 18": 4}, "modes_that_carry_the_most_heat": [{"branch": 3, "at": "q = (1/13, 0, 0)", "equivalent_wavevectors": 4, "frequency_cm-1": 15, "speed_km_per_s": 3.3, "lifetime_ps": 110, "percent_of_heat": 3.7}, {"branch": 3, "at": "q = (0, 0, 1/7)", "equivalent_wavevectors": 2, "frequency_cm-1": 16, "speed_km_per_s": 3.1, "lifetime_ps": 120, "percent_of_heat": 2.2}, {"branch": 2, "at": "q = (1/13, 0, 0)", "equivalent_wavevectors": 4, "frequency_cm-1": 12, "speed_km_per_s": 2.5, "lifetime_ps": 87, "percent_of_heat": 1.7}, {"branch": 2, "at": "q = (1/13, 0, 1/7)", "equivalent_wavevectors": 8, "frequency_cm-1": 16, "speed_km_per_s": 2.5, "lifetime_ps": 46, "percent_of_heat": 1.6}, {"branch": 1, "at": "q = (1/13, 0, 1/7)", "equivalent_wavevectors": 8, "frequency_cm-1": 9, "speed_km_per_s": 1.5, "lifetime_ps": 120, "percent_of_heat": 1.6}, {"branch": 1, "at": "q = (1/13, 0, 2/7)", "equivalent_wavevectors": 8, "frequency_cm-1": 20, "speed_km_per_s": 2.7, "lifetime_ps": 47, "percent_of_heat": 1.5}, {"branch": 3, "at": "q = (1/13, 1/13, 0)", "equivalent_wavevectors": 4, "frequency_cm-1": 19, "speed_km_per_s": 2.9, "lifetime_ps": 61, "percent_of_heat": 1.4}, {"branch": 3, "at": "q = (1/13, 0, 1/7)", "equivalent_wavevectors": 8, "frequency_cm-1": 26, "speed_km_per_s": 3.7, "lifetime_ps": 16, "percent_of_heat": 1.3}], "heat_capacity_weighted_anharmonic_linewidth_percent_of_frequency": 1.3, "cubic_forces_at_classical_thermal_displacements_percent_of_harmonic": 17, "four_phonon_percent_of_heat_carrying_phonons_scattering": 13, "tunnelling_percent_of_conductivity": 2}, "ground_state": {"method": "r²SCAN+rVV10", "program": "dft", "energy_above_hull_meV_per_atom": 84, "magnetic_order": "none"}, "notes_on_the_results": {"notes": ["The conductivity would be 17% higher without four-phonon scattering, and unchanged in the relaxation-time approximation.", "Our own correction for the longest sound waves, which phono3py's mesh samples poorly, gives 9% of the conductivity.", "By the fitted force constants, the lowest optical mode at Γ is 80 cm⁻¹, with 76% of its kinetic energy on S and 20% on In; and the lowest mode of the waves that double the cell, at q = (1/2, 0, 1/2), is 37 cm⁻¹, with 46% of its kinetic energy on In, 32% on S and 22% on As. Under 40 cm⁻¹ the fit can be off by tens of cm⁻¹, and can hide a weak instability.", "A separate calculation of its harmonic spectrum, by frozen waves, found no imaginary mode at its own wavevectors."]}, "run_times": {"this_property": ["Drawing of randomly displaced supercells: 1 s on 4 vCPUs (AMD EPYC).", "r²SCAN+rVV10 single point, 202 runs: from 5 s (18 atoms, 12 k-points) to 70 s (24 atoms, 12 k-points) on 4 vCPUs, summing to 56 min.", "r²SCAN+rVV10 single point, 46 runs (30 atoms): from 4 s (9 k-points) to 20 s (12 k-points) on 16 vCPUs, summing to 5.3 min.", "r²SCAN DFPT permittivity and Born charges with their ground state (6 atoms, 5×5×5 k-mesh, further k-points of its own for the field's response): 16 s on 4 vCPUs (Intel Xeon 6975P-C).", "phono3py and FourPhonon, phonon Boltzmann transport with three-phonon scattering and randomly sampled four-phonon processes, after a fit of force constants to given forces (6 atoms, 2,366 three-phonon q-points): 7.0 min on 16 vCPUs (Intel Xeon).", "Together these used 7.0 vCPU-hours."]}}